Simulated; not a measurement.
{"formula": "Sr2MgPd3As4", "space_group": "P-4m2", "property": "orbital make-up of the electronic states", "method": {"name": "r²SCAN, with Löwdin's projections of the states", "program": "our DFT code", "known_error": "In our tests on 61 crystals, our DFT code and VASP agreed within 0.05 eV on a centre and 1 point on a share nine times in ten, but another choice of orbitals often changes a share by 10 to 60% of itself, and typically moves a centre by 0.1 eV, or by 0.3 for an early metal's d and 0.7 for a metal's p."}, "notes": ["Our DFT code projects the states on free atoms' orbitals, made orthogonal by Löwdin's method, and our own script averages over energy, so counts and shares are approximate.", "A shell's centre is the mean energy of the middle 80% of its filled states, over all its element's atoms, and its marks are the means around their 10% and 90% points. Its count includes its share of the bonds, so a formally empty shell has one too.", "Energies are from the Fermi level, and states are counted down to −12 eV, or −17 for As 4s and As 4p. A shell may have gaps between its marks, so its centre is a mean and needn't be a level. Weight in a distant band can pull a mark far out, and the centre too.", "Densities of states are of both spins, and are converged to about 5%, except beside narrow peaks and in dips. Those at the Fermi level are averaged over about 0.1 eV, so beside a steep edge they take in its tail.", "The rest of the states lies in shells that aren't named, such as most elements' outer s, or in no orbital, as between the atoms. Most metals' empty p shells aren't projected on, so their neighbours' counts and shares take in part of that weight.", "The empty d shell of Sr is projected on for the shares, and not for the counts.", "The d shell of Sr is wide enough to take in part of the neighbours' states, so its weight at the Fermi level can be too high."], "values": {"filled_shells": {"Pd 4d": {"electrons_per_atom": 9.3, "centre_eV": -3.36, "lower_mark_eV": -5.2, "upper_mark_eV": -1.5}, "As 4s": {"electrons_per_atom": 1.7, "centre_eV": -11.18, "lower_mark_eV": -12.6, "upper_mark_eV": -5.5}, "As 4p": {"electrons_per_atom": 4.0, "centre_eV": -3.32, "lower_mark_eV": -5.7, "upper_mark_eV": -0.8}}, "states_at_the_fermi_level_per_eV_per_atom": 0.29, "mean_states_per_eV_per_atom_in_ranges_from_the_fermi_level": {"−1.5 to 0 eV": 0.51, "−0.3 to 0 eV": 0.3, "0 to 0.3 eV": 0.35, "0 to 1.5 eV": 0.25}, "shares_at_the_fermi_level_percent": {"As 4p": 50, "Pd 4d": 30, "Sr 4d": 10, "As 4s": 3, "the rest": 6}, "states_at_the_fermi_level_per_eV_per_atom_of_its_element": {"Sr 4d": 0.15, "Pd 4d": 0.3, "As 4s": 0.024, "As 4p": 0.37}}, "structure": {"cell": {"a": 4.411, "c": 10.594}, "sites": [["Sr", "2g", 0, 0.5, 0.2616], ["Mg", "1a", 0, 0, 0], ["Pd", "1b", 0.5, 0.5, 0], ["Pd", "2g", 0, 0.5, 0.6165], ["As", "1c", 0.5, 0.5, 0.5], ["As", "1d", 0, 0, 0.5], ["As", "2g", 0, 0.5, 0.8572]], "relaxed_in": "r²SCAN", "starting_structure": "a calculated one from the Alexandria database"}, "ground_state": {"method": "r²SCAN", "program": "our DFT code", "energy_above_hull_meV_per_atom": 42, "magnetic_order": "none"}, "notes_on_the_results": {"notes": ["Within 1.5 eV of the Fermi level the density of states, per eV and atom and averaged over about 0.1 eV, is highest (0.71) at −1.25 eV. Within 1.5 eV of the Fermi level it is lowest (0.13) at +1.35 eV."]}, "run_times": {"this_property": ["Our DFT code, r²SCAN single point with density of states, 2 runs (10 atoms, 256 k-points, 1,575-point k-mesh for the density of states): 35 to 38 s each on 16 vCPUs (AMD EPYC).", "Of these, the runs added for the analysis of the shells (methods run: r²SCAN) used 9.3 vCPU-minutes.", "Of these, the runs added for the analysis of the Fermi level (methods run: r²SCAN) used 10 vCPU-minutes.", "A calculation may also rest on runs that weren't added for it."]}}